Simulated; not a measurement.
{"formula": "SeO2", "space_group": "Pmc2_1", "property": "band gap's change with temperature", "method": {"name": "the non-adiabatic theory of Allen, Heine and Cardona, with r²SCAN's electrons and harmonic phonons from displaced atoms in a supercell", "program": "VASP 6.6.1, with our DFT code for the Born charges and the electronic permittivity; UPET 0.3.1 for the learned potentials; phonopy 4.13.0 to test the phonons; and our own scripts for the force constants, the longest polar waves and Fröhlich's estimate", "known_error": "In our tests on tetrahedral group IV, III–V and II–VI semiconductors, 12 slopes near 300 K were typically 12% off measurement, mostly too gentle, and 15 zero-point shifts 40% off (most against the values in Miglio et al., arXiv:2011.12765), mostly too large in size, but other crystals may err far more: in LiH the method missed nearly all of the gap's measured fall from 0 to 300 K."}, "notes": ["Any expansion would have been doubtful here, as the learned potential that gives it has no dispersion, which layers, chains and molecules need.", "The phonons were calculated in one supercell, of 192 atoms and with one wave vector for its electrons, and interpolated to a mesh of 16×16×10, with a correction for longer polar waves.", "A broadening of the levels by 20 meV leaves the polar phonons' part of the slope unsure by about 20%, and usually too steep.", "The interpolation has the atoms' dipoles but not their quadrupoles, which overstates the piezoelectric coupling to sound, and can steepen the gap's fall by a few hundredths of a meV/K.", "Each shift, and each change of the cell, is from the static crystal, whose atoms are at rest. A band edge's shift is positive upward in energy. The edges' wave vectors are the ground state's, and a real or warm crystal may order its valleys otherwise. Excitons, spin–orbit coupling and the phonons' anharmonicity are left out.", "The vibrations are calculated without rVV10, in the cell that was relaxed with it.", "Fröhlich's binding, αħω, is what the field of the polar phonons alone would give a carrier at its band edge, and is only for comparison. Its mass is the square of the mean of √m over directions and over the edge's bands, a polar phonon's energy from the edge.", "A band edge's k is in the reciprocal vectors of the cell that is given.", "The remaining notes are on the crystal's structure and ground state.", "The gap in r²SCAN+rVV10 is typically 20 to 30% too narrow, by our tests."], "caution": "Some of these results are doubtful; see the notes after them.", "values": {"slope_at_300_K_meV_per_K": null, "zero_point_shift_meV": null, "shift_at_300_K_meV": null}, "structure": {"cell": {"a": 5.082, "b": 4.487, "c": 7.329}, "sites": [["Se", "2a", 0, 0.1265, 0], ["Se", "2b", 0.5, 0.2542, 0.3788], ["O", "2a", 0, 0.2679, 0.205], ["O", "2b", 0.5, 0.3906, 0.9222], ["O", "4c", 0.2506, 0.1493, 0.5427]], "relaxed_in": "r²SCAN+rVV10", "starting_structure": "a calculated one from the Materials Project"}, "ground_state": {"method": "r²SCAN+rVV10", "program": "our DFT code", "energy_above_hull_meV_per_atom": 0, "band_gap_eV": 4.15, "magnetic_order": "none"}, "notes_on_the_results": {"notes": ["No value is given.", "In r²SCAN a phonon branch is imaginary or nearly so between the wave vectors that were calculated.", "Either the crystal is close to a distortion or the interpolation fails, and harmonic averages can't be trusted.", "The run's numbers follow all the same, and may be far off.", "Relaxed again for the vibrations, in the same cell, the atoms move by up to 0.02 Å.", "At a fixed lattice, zero-point motion moves the valence edge (at the zone-boundary point k = (0.5, 0, 0)) by +237 meV and the conduction edge (at a point near k = (0, 0.12, 0)) by −317, and so the gap by −555.", "At 300 K these are +440, −534 and −974 meV.", "For comparison, the long-range field of polar phonons alone would bind a hole by 221 meV (α = 3.4, with ⟨√m⟩² = 2.7 electron masses), and an electron by 151 meV (α = 2.4, with ⟨√m⟩² = 1.3 electron masses).", "That is Fröhlich's αħω, with ε∞ = 4.0, ε₀ = 9.7 and a mean polar phonon of 64 meV.", "The phonons' mean energy is 45 meV.", "The atoms' root mean square displacements along one axis at 0 and 300 K are, in pm: O 6.6 and 13.5; Se 4.3 and 10.9.", "The crystal distorts, or has imaginary modes at rest or under a slight strain, in the learned potential PET-OMAD, which relaxes the structure in place of DFT.", "The thermal expansion is left out, since in the learned potential PET-MAD, which relaxes the structure in place of DFT, the crystal's phonons, averaged over its pulls and pushes, have an imaginary mode of 39i cm⁻¹.", "It may be unstable, or turn so under a slight strain, but a potential can also invent such a mode.", "Without the expansion there are no totals.", "At a fixed lattice, the gap changes by −1.891 meV/K near 300 K.", "None of these shifts is settled.", "Halving that mesh moves the shifts at 0 and 300 K by 7 and 99 meV, and the slope by 0.36 meV/K, so they are rough.", "Some phonons come out imaginary or next to zero from the interpolation, and the imaginary ones are left out.", "In a first supercell, of 96 atoms, a phonon branch came out imaginary or nearly so between the calculated wave vectors, so the run was repeated in one of 192 atoms, whose result this is.", "In the first supercell the gap's shifts at a fixed lattice, at 0 and 300 K, were −555 and −1141 meV, with a slope of −2.454 meV/K, and may be far off.", "In VASP's runs for the vibrations, the gap between the wave vectors of the ground state's edges is 4.11 eV before any shift.", "The modes that slide, turn and bend the chains are therefore rough, and so is the slope, which they feed."]}, "run_times": {"this_property": ["Our DFT code, r²SCAN single point (12 atoms, 72 k-points): 5 s on 4 vCPUs (AMD EPYC 9R45).", "Our DFT code, r²SCAN DFPT permittivity and Born charges with their ground state (12 atoms, 72 k-points, further k-points of its own for the field's response): 31 s on 4 vCPUs (Intel Xeon 6975P-C).", "The learned potential PET-OMAD, relaxation, and quasi-harmonic phonons in supercells (12-atom unit cell): 79 s on 4 vCPUs (Intel Xeon).", "The learned potential PET-MAD, relaxation, and quasi-harmonic phonons in supercells (12-atom unit cell): 2.0 min on 4 vCPUs (Intel Xeon).", "Our DFT code, r²SCAN+rVV10 single point with band energies, 3 runs (12 atoms, 72 k-points, bands at 4 k-points): 10 to 12 s each on 4 vCPUs (AMD EPYC), summing to 33 s."]}}